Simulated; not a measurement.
{"formula": "MgZnGeO4", "space_group": "Imma", "property": "Bader charges", "method": {"name": "r²SCAN, with Bader's analysis of the density", "program": "our DFT code", "known_error": "In our tests on over 100 crystals, our DFT code's and VASP's mean charges of an element differed by 0.01 e in the median, and by about 0.3 e at most, in perchlorates, where our DFT code's match a calculation with all the electrons."}, "notes": ["Sites are numbered by element in the order of the structure's list, and are given only where an element's atoms differ by 0.05 e or more.", "A Bader charge is not an oxidation state: in a salt it's usually smaller, and in an alloy it also counts how the atoms share the space.", "Our own script averages the atoms' charges, and gives any maximum of the density on a bond between two like atoms of a non-metal or metalloid to those atoms.", "The remaining notes are on the crystal's structure and ground state.", "The gap in r²SCAN is typically 20 to 30% too narrow, by our tests."], "caution": "The crystal's structure or ground state is in some doubt; see the notes after the results.", "values": {"mean_charges_e": {"Mg": 1.76, "Zn": 1.37, "Ge": 2.45, "O": -1.4}, "charges_of_unlike_sites_e": {"O1": -1.37, "O2": -1.42}, "mean_basin_volumes_Å3": {"Mg": 4.4, "Zn": 8.3, "Ge": 7.8, "O": 12.7}}, "structure": {"cell": {"a": 5.835, "b": 5.892, "c": 8.286}, "sites": [["Mg", "4a", 0, 0, 0], ["Zn", "4c", 0.25, 0.25, 0.25], ["Ge", "4e", 0, 0.25, 0.6244], ["O", "8h", 0, 0.0044, 0.7501], ["O", "8i", 0.2493, 0.25, 0.998]], "relaxed_in": "r²SCAN", "starting_structure": "a calculated one from the Alexandria database"}, "ground_state": {"method": "r²SCAN", "program": "our DFT code", "energy_above_hull_meV_per_atom": 33, "magnetic_order": "none"}, "notes_on_the_results": {"notes": ["The remaining notes are on the crystal's structure and ground state.", "The crystal lies 33 meV per atom above another structure of this formula, one from OQMD in space group P4_122."]}, "run_times": {"this_property": ["Our DFT code, r²SCAN single point with Bader charges (14 atoms, 300 k-points): 17 s on 4 vCPUs (AMD EPYC)."]}}